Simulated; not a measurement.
{"series": "dissociative adsorption, as the face changes (reaction: Ga(C₂H₅)₃(g) → Ga(C₂H₅)₂* + C₂H₅*; crystal: InN; cover of the other sites: none)", "what_changes": "the face", "about": "These values are gathered from the members' own records, and the series may have further members that aren't given here. A pair of members is compared in the methods that have both. The methods disagree on it if two put it in opposite orders, each by more than any stated margin, and it's otherwise too close to tell if one is within that margin. Signs are counted likewise. A percentage is null where the mean size is within the margin. Agreement between methods doesn't show that they're right.", "quantities": [{"quantity": "the barrier from the lowest earlier minimum on the surface to the saddle, in eV", "methods_and_checks": ["Plane-wave PAW DFT on slabs in the DFT code, with no zero-point terms. A learned potential proposed the structures, r²SCAN+rVV10 converged them, and any other method is a single point on those. This sort of step missed our check against measurements. Against 3 measured activation energies of hydrides' and HCl's sticking on Si(001) and Ge(001), with zero-point terms added and the lowest of our mechanisms for each, r²SCAN+rVV10 was off by 0.33 eV on average (98% of their mean size), and too low in each. On the same structures the error was 0.26 eV (77%) in HSE06-D3(BJ), 0.21 eV (62%) in rev-vdW-DF2, 0.19 eV (57%) in RPBE. An apparent activation energy of sticking is only a rough measure of the saddle's energy from the gas. RPBE has no dispersion term, so can put a state that dispersion binds, as it does a large adsorbed molecule, far too high. The methods' agreement is therefore also counted without it."], "members": [{"member": "(000-1)-2×2 with metal adatoms, at an adatom and the nearest rest atom (bare In and bare N)", "note": "Its own record lists a doubt.", "r²SCAN+rVV10": 0.04, "HSE06-D3(BJ)": 0.03, "rev-vdW-DF2": 0.03, "RPBE": 0.05}, {"member": "(0001)-2×2 with metal adatoms, at an adatom and the nearest rest atom (bare In and bare In)", "note": "Its own record lists a doubt. In its lowest product a bond of the surface's own has opened. In its lowest product a fragment is also bonded to a further atom of the surface, and other members may have missed such a form. Its reaction energy is for the product in which Ga(C₂H₅)₂ goes to the In rest atom and C₂H₅ to the In adatom, and its other values are for a path on which Ga(C₂H₅)₂ goes to the In adatom and C₂H₅ to the In rest atom.", "r²SCAN+rVV10": 0.26, "HSE06-D3(BJ)": 0.25, "rev-vdW-DF2": 0.23, "RPBE": 0.27}, {"member": "(10-10), at two bonded surface atoms (bare In and bare N)", "note": "In its lowest product a fragment is also bonded to a further atom of the surface, and other members may have missed such a form. Its reaction energy is for the product in which Ga(C₂H₅)₂ goes to the In atom and C₂H₅ to the N atom, and its other values are for a path on which Ga(C₂H₅)₂ goes to the N atom and C₂H₅ to the In atom.", "r²SCAN+rVV10": 0.12, "HSE06-D3(BJ)": 0.07, "rev-vdW-DF2": 0.11, "RPBE": 0.04}, {"member": "(11-20), at two bonded surface atoms (bare In and bare N)", "r²SCAN+rVV10": 0.31, "HSE06-D3(BJ)": 0.27, "rev-vdW-DF2": 0.26, "RPBE": 0.15, "ωB97M-V": 0.27}], "agreement": {"margin": 0.03, "all methods but RPBE": {"on_each_member's_sign": {"agree": 3, "disagree": 0, "too_close_to_tell": 1}, "on_each_pair's_order": {"agree": 5, "disagree": 0, "too_close_to_tell": 1}}, "all methods": {"on_each_member's_sign": {"agree": 3, "disagree": 0, "too_close_to_tell": 1}, "on_each_pair's_order": {"agree": 4, "disagree": 1, "too_close_to_tell": 1}}, "HSE06-D3(BJ) against r²SCAN+rVV10": {"on_each_member's_sign": {"agree": 3, "disagree": 0, "too_close_to_tell": 1}, "on_each_pair's_order": {"agree": 5, "disagree": 0, "too_close_to_tell": 1}, "mean_difference": -0.0275, "mean_absolute_difference_as_percent_of_the_mean_size": 15.1, "mean_absolute_difference_in_changes_between_members_as_percent_of_their_mean_size": 15.8}, "rev-vdW-DF2 against r²SCAN+rVV10": {"on_each_member's_sign": {"agree": 3, "disagree": 0, "too_close_to_tell": 1}, "on_each_pair's_order": {"agree": 5, "disagree": 0, "too_close_to_tell": 1}, "mean_difference": -0.025, "mean_absolute_difference_as_percent_of_the_mean_size": 13.7, "mean_absolute_difference_in_changes_between_members_as_percent_of_their_mean_size": 14.7}, "RPBE against r²SCAN+rVV10": {"on_each_member's_sign": {"agree": 4, "disagree": 0}, "on_each_pair's_order": {"agree": 4, "disagree": 1, "too_close_to_tell": 1}, "mean_difference": -0.055, "mean_absolute_difference_as_percent_of_the_mean_size": 35.6, "mean_absolute_difference_in_changes_between_members_as_percent_of_their_mean_size": 63.2}}}, {"quantity": "the largest rise on the whole way from the reactants to the products, any desorption included, in eV", "methods_and_checks": ["Plane-wave PAW DFT on slabs in the DFT code, with no zero-point terms. A learned potential proposed the structures, r²SCAN+rVV10 converged them, and any other method is a single point on those. This sort of step missed our check against measurements. Against 3 measured activation energies of hydrides' and HCl's sticking on Si(001) and Ge(001), with zero-point terms added and the lowest of our mechanisms for each, r²SCAN+rVV10 was off by 0.33 eV on average (98% of their mean size), and too low in each. On the same structures the error was 0.26 eV (77%) in HSE06-D3(BJ), 0.21 eV (62%) in rev-vdW-DF2, 0.19 eV (57%) in RPBE. An apparent activation energy of sticking is only a rough measure of the saddle's energy from the gas. RPBE has no dispersion term, so can put a state that dispersion binds, as it does a large adsorbed molecule, far too high. The methods' agreement is therefore also counted without it."], "members": [{"member": "(000-1)-2×2 with metal adatoms, at an adatom and the nearest rest atom (bare In and bare N)", "note": "Its own record lists a doubt.", "r²SCAN+rVV10": 0.04, "HSE06-D3(BJ)": 0.03, "rev-vdW-DF2": 0.03, "RPBE": 0.05}, {"member": "(0001)-2×2 with metal adatoms, at an adatom and the nearest rest atom (bare In and bare In)", "note": "Its own record lists a doubt. In its lowest product a bond of the surface's own has opened. In its lowest product a fragment is also bonded to a further atom of the surface, and other members may have missed such a form. Its reaction energy is for the product in which Ga(C₂H₅)₂ goes to the In rest atom and C₂H₅ to the In adatom, and its other values are for a path on which Ga(C₂H₅)₂ goes to the In adatom and C₂H₅ to the In rest atom.", "r²SCAN+rVV10": 0.26, "HSE06-D3(BJ)": 0.25, "rev-vdW-DF2": 0.23, "RPBE": 0.52}, {"member": "(10-10), at two bonded surface atoms (bare In and bare N)", "note": "In its lowest product a fragment is also bonded to a further atom of the surface, and other members may have missed such a form. Its reaction energy is for the product in which Ga(C₂H₅)₂ goes to the In atom and C₂H₅ to the N atom, and its other values are for a path on which Ga(C₂H₅)₂ goes to the N atom and C₂H₅ to the In atom.", "r²SCAN+rVV10": 0.12, "HSE06-D3(BJ)": 0.07, "rev-vdW-DF2": 0.11, "RPBE": 0.04}, {"member": "(11-20), at two bonded surface atoms (bare In and bare N)", "r²SCAN+rVV10": 0.31, "HSE06-D3(BJ)": 0.27, "rev-vdW-DF2": 0.26, "RPBE": 0.15, "ωB97M-V": 0.27}], "agreement": {"margin": 0.03, "all methods but RPBE": {"on_each_member's_sign": {"agree": 3, "disagree": 0, "too_close_to_tell": 1}, "on_each_pair's_order": {"agree": 5, "disagree": 0, "too_close_to_tell": 1}}, "all methods": {"on_each_member's_sign": {"agree": 3, "disagree": 0, "too_close_to_tell": 1}, "on_each_pair's_order": {"agree": 4, "disagree": 1, "too_close_to_tell": 1}}, "HSE06-D3(BJ) against r²SCAN+rVV10": {"on_each_member's_sign": {"agree": 3, "disagree": 0, "too_close_to_tell": 1}, "on_each_pair's_order": {"agree": 5, "disagree": 0, "too_close_to_tell": 1}, "mean_difference": -0.0275, "mean_absolute_difference_as_percent_of_the_mean_size": 15.1, "mean_absolute_difference_in_changes_between_members_as_percent_of_their_mean_size": 15.8}, "rev-vdW-DF2 against r²SCAN+rVV10": {"on_each_member's_sign": {"agree": 3, "disagree": 0, "too_close_to_tell": 1}, "on_each_pair's_order": {"agree": 5, "disagree": 0, "too_close_to_tell": 1}, "mean_difference": -0.025, "mean_absolute_difference_as_percent_of_the_mean_size": 13.7, "mean_absolute_difference_in_changes_between_members_as_percent_of_their_mean_size": 14.7}, "RPBE against r²SCAN+rVV10": {"on_each_member's_sign": {"agree": 4, "disagree": 0}, "on_each_pair's_order": {"agree": 4, "disagree": 1, "too_close_to_tell": 1}, "mean_difference": 0.0075, "mean_absolute_difference_as_percent_of_the_mean_size": 69.9, "mean_absolute_difference_in_changes_between_members_as_percent_of_their_mean_size": 142.1}}}, {"quantity": "the saddle's energy from the gas, in eV", "methods_and_checks": ["Plane-wave PAW DFT on slabs in the DFT code, with no zero-point terms. A learned potential proposed the structures, r²SCAN+rVV10 converged them, and any other method is a single point on those. This sort of step missed our check against measurements. Against 3 measured activation energies of hydrides' and HCl's sticking on Si(001) and Ge(001), with zero-point terms added and the lowest of our mechanisms for each, r²SCAN+rVV10 was off by 0.33 eV on average (98% of their mean size), and too low in each. On the same structures the error was 0.26 eV (77%) in HSE06-D3(BJ), 0.21 eV (62%) in rev-vdW-DF2, 0.19 eV (57%) in RPBE. An apparent activation energy of sticking is only a rough measure of the saddle's energy from the gas. RPBE has no dispersion term, so can put a state that dispersion binds, as it does a large adsorbed molecule, far too high. The methods' agreement is therefore also counted without it."], "members": [{"member": "(000-1)-2×2 with metal adatoms, at an adatom and the nearest rest atom (bare In and bare N)", "note": "Its own record lists a doubt.", "r²SCAN+rVV10": -2.51, "HSE06-D3(BJ)": -2.77, "rev-vdW-DF2": -1.97, "RPBE": -0.52}, {"member": "(0001)-2×2 with metal adatoms, at an adatom and the nearest rest atom (bare In and bare In)", "note": "Its own record lists a doubt. In its lowest product a bond of the surface's own has opened. In its lowest product a fragment is also bonded to a further atom of the surface, and other members may have missed such a form. Its reaction energy is for the product in which Ga(C₂H₅)₂ goes to the In rest atom and C₂H₅ to the In adatom, and its other values are for a path on which Ga(C₂H₅)₂ goes to the In adatom and C₂H₅ to the In rest atom.", "r²SCAN+rVV10": -1.22, "HSE06-D3(BJ)": -1.42, "rev-vdW-DF2": -0.86, "RPBE": 0.52}, {"member": "(10-10), at two bonded surface atoms (bare In and bare N)", "note": "In its lowest product a fragment is also bonded to a further atom of the surface, and other members may have missed such a form. Its reaction energy is for the product in which Ga(C₂H₅)₂ goes to the In atom and C₂H₅ to the N atom, and its other values are for a path on which Ga(C₂H₅)₂ goes to the N atom and C₂H₅ to the In atom.", "r²SCAN+rVV10": -2.13, "HSE06-D3(BJ)": -2.29, "rev-vdW-DF2": -1.67, "RPBE": -0.25}, {"member": "(11-20), at two bonded surface atoms (bare In and bare N)", "r²SCAN+rVV10": -2.1, "HSE06-D3(BJ)": -2.26, "rev-vdW-DF2": -1.61, "RPBE": -0.19, "ωB97M-V": -2.2}], "agreement": {"margin": 0.03, "all methods but RPBE": {"on_each_member's_sign": {"agree": 4, "disagree": 0}, "on_each_pair's_order": {"agree": 5, "disagree": 0, "too_close_to_tell": 1}}, "all methods": {"on_each_member's_sign": {"agree": 3, "disagree": 1}, "on_each_pair's_order": {"agree": 5, "disagree": 0, "too_close_to_tell": 1}}, "HSE06-D3(BJ) against r²SCAN+rVV10": {"on_each_member's_sign": {"agree": 4, "disagree": 0}, "on_each_pair's_order": {"agree": 5, "disagree": 0, "too_close_to_tell": 1}, "mean_difference": -0.195, "mean_absolute_difference_as_percent_of_the_mean_size": 9.8, "mean_absolute_difference_in_changes_between_members_as_percent_of_their_mean_size": 8.7}, "rev-vdW-DF2 against r²SCAN+rVV10": {"on_each_member's_sign": {"agree": 4, "disagree": 0}, "on_each_pair's_order": {"agree": 5, "disagree": 0, "too_close_to_tell": 1}, "mean_difference": 0.462, "mean_absolute_difference_as_percent_of_the_mean_size": 23.2, "mean_absolute_difference_in_changes_between_members_as_percent_of_their_mean_size": 14.6}, "RPBE against r²SCAN+rVV10": {"on_each_member's_sign": {"agree": 3, "disagree": 1}, "on_each_pair's_order": {"agree": 5, "disagree": 0, "too_close_to_tell": 1}, "mean_difference": 1.88, "mean_absolute_difference_as_percent_of_the_mean_size": 94.5, "mean_absolute_difference_in_changes_between_members_as_percent_of_their_mean_size": 20.0}}}, {"quantity": "the adsorption energy, in eV", "methods_and_checks": ["Plane-wave PAW DFT on slabs in the DFT code, with no zero-point terms. A learned potential proposed the structures, r²SCAN+rVV10 converged them, and any other method is a single point on those. This sort of step missed our check against measurements. Against 3 measured activation energies of hydrides' and HCl's sticking on Si(001) and Ge(001), with zero-point terms added and the lowest of our mechanisms for each, r²SCAN+rVV10 was off by 0.33 eV on average (98% of their mean size), and too low in each. On the same structures the error was 0.26 eV (77%) in HSE06-D3(BJ), 0.21 eV (62%) in rev-vdW-DF2, 0.19 eV (57%) in RPBE. An apparent activation energy of sticking is only a rough measure of the saddle's energy from the gas. RPBE has no dispersion term, so can put a state that dispersion binds, as it does a large adsorbed molecule, far too high. The methods' agreement is therefore also counted without it."], "members": [{"member": "(000-1)-2×2 with metal adatoms, at an adatom and the nearest rest atom (bare In and bare N)", "note": "Its own record lists a doubt.", "r²SCAN+rVV10": -2.55, "HSE06-D3(BJ)": -2.8, "rev-vdW-DF2": -2.0, "RPBE": -0.57}, {"member": "(0001)-2×2 with metal adatoms, at an adatom and the nearest rest atom (bare In and bare In)", "note": "Its own record lists a doubt. In its lowest product a bond of the surface's own has opened. In its lowest product a fragment is also bonded to a further atom of the surface, and other members may have missed such a form. Its reaction energy is for the product in which Ga(C₂H₅)₂ goes to the In rest atom and C₂H₅ to the In adatom, and its other values are for a path on which Ga(C₂H₅)₂ goes to the In adatom and C₂H₅ to the In rest atom.", "r²SCAN+rVV10": -1.48, "HSE06-D3(BJ)": -1.67, "rev-vdW-DF2": -1.08, "RPBE": 0.25}, {"member": "(10-10), at two bonded surface atoms (bare In and bare N)", "note": "In its lowest product a fragment is also bonded to a further atom of the surface, and other members may have missed such a form. Its reaction energy is for the product in which Ga(C₂H₅)₂ goes to the In atom and C₂H₅ to the N atom, and its other values are for a path on which Ga(C₂H₅)₂ goes to the N atom and C₂H₅ to the In atom.", "r²SCAN+rVV10": -2.24, "HSE06-D3(BJ)": -2.36, "rev-vdW-DF2": -1.78, "RPBE": -0.29}, {"member": "(11-20), at two bonded surface atoms (bare In and bare N)", "r²SCAN+rVV10": -2.41, "HSE06-D3(BJ)": -2.53, "rev-vdW-DF2": -1.88, "RPBE": -0.34, "ωB97M-V": -2.47}], "agreement": {"margin": 0.03, "all methods but RPBE": {"on_each_member's_sign": {"agree": 4, "disagree": 0}, "on_each_pair's_order": {"agree": 6, "disagree": 0}}, "all methods": {"on_each_member's_sign": {"agree": 3, "disagree": 1}, "on_each_pair's_order": {"agree": 6, "disagree": 0}}, "HSE06-D3(BJ) against r²SCAN+rVV10": {"on_each_member's_sign": {"agree": 4, "disagree": 0}, "on_each_pair's_order": {"agree": 6, "disagree": 0}, "mean_difference": -0.17, "mean_absolute_difference_as_percent_of_the_mean_size": 7.8, "mean_absolute_difference_in_changes_between_members_as_percent_of_their_mean_size": 13.6}, "rev-vdW-DF2 against r²SCAN+rVV10": {"on_each_member's_sign": {"agree": 4, "disagree": 0}, "on_each_pair's_order": {"agree": 6, "disagree": 0}, "mean_difference": 0.485, "mean_absolute_difference_as_percent_of_the_mean_size": 22.4, "mean_absolute_difference_in_changes_between_members_as_percent_of_their_mean_size": 15.4}, "RPBE against r²SCAN+rVV10": {"on_each_member's_sign": {"agree": 3, "disagree": 1}, "on_each_pair's_order": {"agree": 6, "disagree": 0}, "mean_difference": 1.93, "mean_absolute_difference_as_percent_of_the_mean_size": 89.1, "mean_absolute_difference_in_changes_between_members_as_percent_of_their_mean_size": 31.1}}}, {"quantity": "the reaction energy, in eV", "methods_and_checks": ["Plane-wave PAW DFT on slabs in the DFT code, with no zero-point terms. A learned potential proposed the structures, r²SCAN+rVV10 converged them, and any other method is a single point on those. This sort of step missed our check against measurements. Against 3 measured activation energies of hydrides' and HCl's sticking on Si(001) and Ge(001), with zero-point terms added and the lowest of our mechanisms for each, r²SCAN+rVV10 was off by 0.33 eV on average (98% of their mean size), and too low in each. On the same structures the error was 0.26 eV (77%) in HSE06-D3(BJ), 0.21 eV (62%) in rev-vdW-DF2, 0.19 eV (57%) in RPBE. An apparent activation energy of sticking is only a rough measure of the saddle's energy from the gas. RPBE has no dispersion term, so can put a state that dispersion binds, as it does a large adsorbed molecule, far too high. The methods' agreement is therefore also counted without it."], "members": [{"member": "(000-1)-2×2 with metal adatoms, at an adatom and the nearest rest atom (bare In and bare N)", "note": "Its own record lists a doubt.", "r²SCAN+rVV10": -3.46, "HSE06-D3(BJ)": -3.85, "rev-vdW-DF2": -2.99, "RPBE": -1.84}, {"member": "(0001)-2×2 with metal adatoms, at an adatom and the nearest rest atom (bare In and bare In)", "note": "Its own record lists a doubt. In its lowest product a bond of the surface's own has opened. In its lowest product a fragment is also bonded to a further atom of the surface, and other members may have missed such a form. Its reaction energy is for the product in which Ga(C₂H₅)₂ goes to the In rest atom and C₂H₅ to the In adatom, and its other values are for a path on which Ga(C₂H₅)₂ goes to the In adatom and C₂H₅ to the In rest atom.", "r²SCAN+rVV10": -1.67, "HSE06-D3(BJ)": -1.92, "rev-vdW-DF2": -1.37, "RPBE": -0.36}, {"member": "(10-10), at two bonded surface atoms (bare In and bare N)", "note": "In its lowest product a fragment is also bonded to a further atom of the surface, and other members may have missed such a form. Its reaction energy is for the product in which Ga(C₂H₅)₂ goes to the In atom and C₂H₅ to the N atom, and its other values are for a path on which Ga(C₂H₅)₂ goes to the N atom and C₂H₅ to the In atom.", "r²SCAN+rVV10": -3.63, "HSE06-D3(BJ)": -3.84, "rev-vdW-DF2": -3.35, "RPBE": -1.72}, {"member": "(11-20), at two bonded surface atoms (bare In and bare N)", "r²SCAN+rVV10": -2.64, "HSE06-D3(BJ)": -2.8, "rev-vdW-DF2": -2.2, "RPBE": -0.65, "ωB97M-V": -2.79}], "agreement": {"margin": 0.03, "all methods but RPBE": {"on_each_member's_sign": {"agree": 4, "disagree": 0}, "on_each_pair's_order": {"agree": 5, "disagree": 0, "too_close_to_tell": 1}}, "all methods": {"on_each_member's_sign": {"agree": 4, "disagree": 0}, "on_each_pair's_order": {"agree": 5, "disagree": 1}}, "HSE06-D3(BJ) against r²SCAN+rVV10": {"on_each_member's_sign": {"agree": 4, "disagree": 0}, "on_each_pair's_order": {"agree": 5, "disagree": 0, "too_close_to_tell": 1}, "mean_difference": -0.252, "mean_absolute_difference_as_percent_of_the_mean_size": 8.9, "mean_absolute_difference_in_changes_between_members_as_percent_of_their_mean_size": 10.9}, "rev-vdW-DF2 against r²SCAN+rVV10": {"on_each_member's_sign": {"agree": 4, "disagree": 0}, "on_each_pair's_order": {"agree": 6, "disagree": 0}, "mean_difference": 0.372, "mean_absolute_difference_as_percent_of_the_mean_size": 13.1, "mean_absolute_difference_in_changes_between_members_as_percent_of_their_mean_size": 10.6}, "RPBE against r²SCAN+rVV10": {"on_each_member's_sign": {"agree": 4, "disagree": 0}, "on_each_pair's_order": {"agree": 5, "disagree": 1}, "mean_difference": 1.71, "mean_absolute_difference_as_percent_of_the_mean_size": 59.9, "mean_absolute_difference_in_changes_between_members_as_percent_of_their_mean_size": 34.8}}}]}